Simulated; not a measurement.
{"formula": "Y6Sc2Zn", "space_group": "P4_2/mnm", "property": "relaxed structure and formation energy", "method": {"name": "r²SCAN", "program": "dft", "known_error": "On alloys and other crystals with few anions or none in our tests, it missed measured formation enthalpies by 0.05 eV per atom and volumes by 1.5% on average. Its competing phases and elements may have used any of our builds. Put on one zero, their energies agreed within 0.13 meV per atom in nine of ten, but about one magnetic run in fifty ended in another state."}, "notes": ["A learned potential took the relaxation's first steps, and DFT finished it. No distortion of lower symmetry was looked for, except any that an order of spins or orbitals brings, so the crystal may be unstable against one.", "The hull is built from a list of measured and predicted phases of these elements, in the same method. Most of those were relaxed by a learned potential and then loosely by DFT, which in a few left the potential's cell as it was.", "In our tests the cohesive energies of 22 transition metals missed by 0.4 eV per atom on average, and a compound carries its elements' errors in proportion.", "The states at the Fermi level are averaged over about 0.1 eV.", "A label such as Y1 counts that element's sites, in the structure's order.", "The formation energy is relative to hcp Y (ferromagnetic in r²SCAN, unlike the real metal; the moments lower that metal by about 40 meV per Y atom), hcp Sc (ferromagnetic in r²SCAN, unlike the real metal; the moments lower that metal by about 40 meV per Sc atom) and hcp Zn.", "Our list of phases has no other structure of this formula, so none was compared.", "r²SCAN can give a metal moments that are too large, or that the real one lacks, and can choose the wrong order."], "values": {"formation_energy_eV_per_atom": 0.002, "energy_above_hull_meV_per_atom": 100, "cohesive_energy_eV_per_atom": 3.8, "band_gap_eV": 0.0, "states_at_fermi_level_per_eV_per_atom": 1.16, "unenhanced_sommerfeld_coefficient_mJ_per_K2_per_mol_of_atoms": 2.74, "density_g_per_cm3": 4.34, "volume_Å3_per_atom": 29.28, "magnetic_order": "antiferromagnetic", "kind_of_order_is_decided_in_this_method": true, "net_moment_μB_per_formula_unit": 0.0, "dimensions_of_bonding": 3, "is_polar": false, "nearest_neighbours_Å": {"Y–Zn": 3.12, "Y–Sc": 3.25}, "neighbours": {"Y1": "2 Zn at 3.14 Å, 7 Y (1 at 3.39, 2 at 3.47 and 4 at 3.62 Å) and 4 Sc (2 at 3.47 and 2 at 3.53 Å)", "Y2": "1 Zn at 3.12 Å, 3 Sc (1 at 3.25 and 2 at 3.31 Å) and 9 Y at 3.47 to 3.88 Å", "Sc": "10 Y at 3.25 to 3.53 Å", "Zn": "8 Y (4 at 3.12 and 4 at 3.14 Å) [cube]"}, "lowest_mixture_of_other_formulas": [{"formula": "Y", "share_of_atoms": 0.667}, {"formula": "Sc2Zn", "space_group": "Pnma", "share_of_atoms": 0.333, "formation_energy_eV_per_atom": -0.295, "structure_is_from": "OQMD"}], "energy_above_that_mixture_meV_per_atom": 100}, "structure": {"cell": {"a": 9.98, "c": 5.291}, "sites": [["Y", "4f", 0.3799, 0.3799, 0], ["Y", "8i", 0.0396, 0.3097, 0], ["Sc", "4g", 0.2852, 0.7148, 0], ["Zn", "2a", 0, 0, 0]], "relaxed_in": "r²SCAN", "before_relaxation": {"source": "a calculated one from the Alexandria database", "space_group": "P4_2/mnm", "cell": {"a": 9.943, "c": 5.252}, "sites": [["Y", "4f", 0.3794, 0.3794, 0], ["Y", "8i", 0.0407, 0.3113, 0], ["Sc", "4g", 0.2869, 0.7131, 0], ["Zn", "2a", 0, 0, 0]]}}, "run_times": {"relaxation_and_ground_state": ["The learned potential PET-MAD, first guess at the structure, which DFT may not use (18 atoms): 11 s on 4 vCPUs (AMD EPYC).", "r²SCAN single point, 2 runs (18 atoms): 10 s (80 k-points, light settings) and 38 s (24 k-points, spin-polarised) on 4 vCPUs (AMD EPYC).", "r²SCAN single point, 17 runs (spin-polarised): from 16 s (18 atoms, 108 k-points, light settings) to 6.6 min (36 atoms, 48 k-points, light settings) on 16 vCPUs, summing to 30 min.", "r²SCAN relaxation, 2 runs (18 atoms, 72 k-points, spin-polarised): 52 s (5 steps) and 84 s (6 steps) on 16 vCPUs (Intel Xeon).", "r²SCAN single point with band energies (18 atoms, 180 k-points, bands at 103 k-points, spin-polarised): 2.0 min on 16 vCPUs (Intel Xeon).", "Together these used 9.2 vCPU-hours."]}}